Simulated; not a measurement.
{"formula": "K4ZnP2", "space_group": "R-3m", "property": "electric field gradients and quadrupole couplings", "method": {"name": "r²SCAN+rVV10", "program": "dft", "known_error": "In our tests on 74 crystals, 83 quadrupole couplings of various elements lay typically 10% from the measured ones, and within 25% four times in five, though small ones can be far off."}, "notes": ["The gradients are for atoms at rest. Vzz is the tensor's principal value of largest size. A coupling is the size of eQVzz/h, for the isotope's tabulated quadrupole moment Q (Stone, IAEA, INDC(NDS)-0833, 2021). A site's number counts its element's sites in the structure's order.", "The remaining notes are on the crystal's structure and ground state.", "The gap in r²SCAN+rVV10 is typically 20 to 30% too narrow, by our tests."], "structure": {"cell": {"a": 5.591, "c": 25.972}, "sites": [["K", "6c", 0, 0, 0.2084], ["K", "6c", 0, 0, 0.384], ["Zn", "3a", 0, 0, 0], ["P", "6c", 0, 0, 0.0844]], "relaxed_in": "r²SCAN+rVV10", "starting_structure": "a measured one from the Crystallography Open Database"}, "values": {"sites": {"K1": {"Vzz_1e21_V_per_m2": 0.0}, "K2": {"Vzz_1e21_V_per_m2": 3.38, "asymmetry": 0.0, "isotope": "39K", "quadrupole_coupling_size_MHz": 4.92, "highest_NQR_line_MHz": 2.46}, "Zn": {"Vzz_1e21_V_per_m2": -17.2, "asymmetry": 0.0, "Vzz_axis": "along c (towards a neighbouring P)", "isotope": "67Zn", "quadrupole_coupling_size_MHz": 50.8, "highest_NQR_line_MHz": 15.2}, "P": {"Vzz_1e21_V_per_m2": 1.99, "asymmetry": 0.0}}}, "ground_state": {"method": "r²SCAN+rVV10", "program": "dft", "energy_above_hull_meV_per_atom": 0, "magnetic_order": "none"}, "notes_on_the_results": {"notes": ["At K1, Vzz is under 0.005 in size, and is counted as zero."]}, "run_times": {"this_property": ["r²SCAN+rVV10 single point with electric field gradients (7 atoms, 196 k-points): 11 s on 4 vCPUs (AMD EPYC)."]}}